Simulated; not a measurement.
{"formula": "AgZn2MnSe4", "space_group": "I-42m", "property": "lattice thermal conductivity", "of": {"temperature_K": 300}, "method": {"name": "the phonons' Boltzmann equation with three-phonon, four-phonon and isotope scattering but none by electrons or spins, and wave-like tunnelling between branches, on forces from r²SCAN", "program": "The DFT code, phono3py 4.13 and FourPhonon 1.3, with our own scripts for the force constants", "known_error": "In our test on six metals, against the lattice's part in published calculations that have the electrons' scattering, three came within 15% and three were about 2 to 4 times too high, and four carbides and nitrides that we checked for their high values were 4 to 9 times too high."}, "notes": ["The crystal is taken as perfectly ordered, and any mixing of its elements on one kind of site, as in a solid solution, would usually lower the conductivity, and greatly if their masses differ widely.", "The conductivity is a mean over directions, for the perfect lattice as it is at 0 K, whether or not that survives to this temperature.", "The force constants were fitted to the forces in 140 randomly displaced supercells, without the long-range forces of Born charges, which need a gap.", "The forces are those of the ferromagnetic state that was calculated, at 0 K. Heat that the spins carry is left out, and so is their scattering of phonons. That scattering would lower the lattice's part, above all where the spins are disordered.", "In r²SCAN the crystal has no gap, or one of under 0.1 eV. Heat that electrons carry, which is most of a good metal's, is left out, and so is their scattering of phonons. In our test, InAs, InSb and black phosphorus, whose calculated gaps are under 0.1 eV, came within 13% of their measured conductivities. Cu, TiC and θ-TaN came within 15% of the lattice's part in published calculations that have that scattering, but W was 4 times as high. Al was about 2 to 3.5 times as high as published even without it. TiN, HfN, TaC and NbC, which were checked for their high values, were 4 to 9 times as high as published lattice parts.", "The strongest bonds set the cubic forces' share, which says little of a loosely held atom.", "The carriers' medians are weighted by the heat that each mode carries, and that of the free path needn't be the product of the other two. These medians follow whichever modes still carry the heat, so more scattering can raise them.", "Branches are counted from the lowest at each wavevector.", "The phonons' mesh has 1,210 wavevectors, and a listed mode's share of the heat is that of all its equivalent wavevectors together. The modes nearest Γ also stand for the longer waves that the mesh misses, so their shares, and those of the lowest frequencies, depend on the mesh. The four-phonon rates are sampled at random, so the lifetime and share of a mode that is scattered mostly that way can be far off.", "Tunnelling between branches is in the conductivity, and is left out of the shares of the heat and of the medians.", "The heat capacity and the diffusivity too are the vibrations' alone.", "The supercells' electrons are smeared by 0.2 eV, which weakens any anomaly that comes from the Fermi surface.", "Wavevectors q are in the reciprocal axes of the conventional cell.", "The remaining notes are on the crystal's structure and ground state.", "Without a U, r²SCAN can turn an insulating sulfide or selenide with moments into a metal, as r²SCAN did GaV₄S₈ in our tests, though most such metals had no gap in HSE06 either.", "r²SCAN can give a metal moments that are too large, or that the real one lacks, and can choose the wrong order."], "caution": "Some of these results are doubtful; see the notes after them.", "structure": {"cell": {"a": 5.656, "c": 11.928}, "sites": [["Ag", "2a", 0, 0, 0], ["Zn", "4d", 0, 0.5, 0.25], ["Mn", "2b", 0, 0, 0.5], ["Se", "8i", 0.2391, 0.2391, 0.3685]], "relaxed_in": "r²SCAN", "starting_structure": "a calculated one from the Alexandria database"}, "values": {"conductivity_W_per_m_K": 2.9, "conductivity_by_axis_W_per_m_K": {"a": 2.9, "b": 2.9, "c": 2.9}, "isotopically_pure_conductivity_W_per_m_K": 2.9, "conductivity_in_100_nm_grains_W_per_m_K": 1.6, "conductivity_by_axis_within_one_100_nm_grain_W_per_m_K": {"a": 1.7, "b": 1.7, "c": 1.4}, "frequency_below_which_heat_is_carried_in_100_nm_grains_cm-1": {"50%": 40, "90%": 102}, "percent_of_heat_by_the_lowest_three_branches_in_100_nm_grains": 54, "lattice_thermal_diffusivity_mm2_per_s": 1.7, "isochoric_heat_capacity_MJ_per_m3_K": 1.66, "heat_carriers": {"median_free_path_nm": 74, "median_speed_km_per_s": 1.7, "median_lifetime_ps": 31, "percent_of_heat_capacity_that_carries_half_the_heat": 0.53}, "frequency_below_which_heat_is_carried_cm-1": {"50%": 24, "90%": 88}, "percent_of_heat_by_frequency_cm-1": {"0 to 20": 37, "20 to 40": 33, "40 to 60": 12, "60 to 80": 7, "80 to 100": 5, "100 to 120": 3, "over 120": 3}, "percent_of_heat_by_branch": {"1": 29, "2": 25, "3": 19, "4": 5, "5": 5, "6": 3, "7 to 24": 15}, "modes_that_carry_the_most_heat": [{"branch": 3, "at": "q = (1/11, 0, 0)", "equivalent_wavevectors": 4, "frequency_cm-1": 19, "speed_km_per_s": 3.5, "lifetime_ps": 100, "percent_of_heat": 5.8}, {"branch": 2, "at": "q = (1/11, 0, 0)", "equivalent_wavevectors": 4, "frequency_cm-1": 11, "speed_km_per_s": 2.1, "lifetime_ps": 220, "percent_of_heat": 4.7}, {"branch": 1, "at": "q = (1/11, 0, 1/5)", "equivalent_wavevectors": 8, "frequency_cm-1": 11, "speed_km_per_s": 1.4, "lifetime_ps": 240, "percent_of_heat": 4.1}, {"branch": 3, "at": "q = (0, 0, 1/5)", "equivalent_wavevectors": 2, "frequency_cm-1": 22, "speed_km_per_s": 3.9, "lifetime_ps": 100, "percent_of_heat": 3.8}, {"branch": 3, "at": "q = (1/11, 0, 1/5)", "equivalent_wavevectors": 8, "frequency_cm-1": 31, "speed_km_per_s": 3.7, "lifetime_ps": 31, "percent_of_heat": 3.5}, {"branch": 1, "at": "q = (1/11, 0, 0)", "equivalent_wavevectors": 4, "frequency_cm-1": 10, "speed_km_per_s": 1.8, "lifetime_ps": 200, "percent_of_heat": 3.1}, {"branch": 2, "at": "q = (1/11, 0, 1/5)", "equivalent_wavevectors": 8, "frequency_cm-1": 16, "speed_km_per_s": 1.9, "lifetime_ps": 96, "percent_of_heat": 3.0}, {"branch": 1, "at": "q = (1/11, 1/11, 1/5)", "equivalent_wavevectors": 8, "frequency_cm-1": 14, "speed_km_per_s": 1.6, "lifetime_ps": 130, "percent_of_heat": 2.5}], "heat_capacity_weighted_anharmonic_linewidth_percent_of_frequency": 2.4, "cubic_forces_at_classical_thermal_displacements_percent_of_harmonic": 26, "four_phonon_percent_of_heat_carrying_phonons_scattering": 22, "tunnelling_percent_of_conductivity": 3}, "ground_state": {"method": "r²SCAN", "program": "dft", "energy_above_hull_meV_per_atom": 58, "magnetic_order": "ferromagnetic"}, "notes_on_the_results": {"notes": ["Its phonons live so long that scattering by electrons, which is left out, may well dominate. So the conductivity may be several times too high, and fall too fast with temperature.", "The conductivity would be 30% higher without four-phonon scattering, and 1% lower in the relaxation-time approximation.", "Our own correction for the longest sound waves, which phono3py's mesh samples poorly, gives 15% of the conductivity.", "The grains' walls are taken to scatter every phonon. The conductivity in grains includes 0.10 W/(m K) of tunnelling, which was calculated again with the walls' scattering added to the modes' widths. The values by axis within one grain include tunnelling.", "Tunnelling isn't calculated again for the mean values without four-phonon scattering and with one isotope of each element, but is held at 0.10 W/(m K).", "By the fitted force constants, the lowest optical mode at Γ is 50 cm⁻¹, moving the atoms mostly perpendicular to c, with 47% of its kinetic energy on Ag, 31% on Se and 22% on Zn; and the lowest mode of the waves that double the cell, at the zone-boundary point q = (0, 0, 1), is 36 cm⁻¹, moving the atoms mostly perpendicular to c, with 45% of its kinetic energy on Ag, 36% on Se and 18% on Zn. Under 40 cm⁻¹ the fit can be off by tens of cm⁻¹, and can hide a weak instability. A mode can be low because its atoms are heavy, so these shares needn't show which atom is held most loosely.", "A separate calculation of its harmonic spectrum, by frozen waves, found no imaginary mode at its own wavevectors.", "The remaining notes are on the crystal's structure and ground state.", "The Mn ions lie on a symmetry axis and, by a rough count from the net moment, may have their d level partly filled. Uniform strains that split it led to no clearly lower state, but no run started from a Jahn–Teller distortion that alternates from ion to ion. So r²SCAN could have missed a gap that needs such a distortion, or an order of the orbitals or charges."]}, "run_times": {"this_property": ["Drawing of randomly displaced supercells: 1 s on 4 vCPUs (AMD EPYC).", "r²SCAN single point, 144 runs (spin-polarised): from 23 s (24 atoms, 36 k-points) to 2.5 min (24 atoms, 40 k-points) on 16 vCPUs, summing to 1.8 h.", "phono3py and FourPhonon, phonon Boltzmann transport with three-phonon scattering and randomly sampled four-phonon processes, after a fit of force constants to given forces (8 atoms, 1,210 three-phonon q-points): 3.0 min on 16 vCPUs (Intel Xeon).", "Together these used 30 vCPU-hours."]}}